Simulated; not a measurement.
{"material": "amorphous SiO₂/largely crystalline HfO₂ with an oxide layer of 75% Li and 25% Ta", "family": "dipole layers between amorphous silica and largely crystalline hafnia", "design": {"dopant": "Ta", "codopant": "Li", "share": 75}, "added_cations_1e14_per_cm2": {"Li": 5.44, "Ta": 1.81}, "method": "Learned potentials made this structure. NEP89 quenched the two films, and PET-MAD relaxed them, and then, with every mass set to 25 u, melted the middle of the stack at 5000 K, held it at 3200 K for 4.5 ps, cooled it to 1400 K in 9 ps and then to 100 K, and relaxed it. r²SCAN at 500 eV (PAW, Γ point, dipole correction) then relaxed it for up to 12 steps, towards 0.12 eV/Å. Atoms tagged 0 stayed where the potentials put them, and those tagged 2 moved as one body. The undoped stacks' and crystalline oxides' values were calculated beforehand in the DFT code, with the same PAW files. A threshold shift is the vacuum step of a blank, which is the same stack with a layer of HfO₂, less this stack's.", "check_against_measurements": "This method missed its check: for six elements, differences between mean shifts were 0.32 V off, where 0.25 was allowed and predicting no change gives 0.44. That supports a large change's direction, and not its size. The other quantities are unchecked. No measured shift was compared for Li.", "limits": "There is no silicon channel, gate metal or fixed charge, and the layer was put at the interface by hand. The potentials have no explicit long-range electrostatics. PET-MAD's energies favour large dipoles more than r²SCAN's do, so it probably exaggerates differences between layers. The slab's free faces can set its gap. The melt's height is fixed by an assumed volume for each oxide, which the added thickness mostly repeats.", "note": "This is one small glass. Its step scatters from glass to glass by 0.6 to 1.2 V, depending on the layer, so only the mean of many is a prediction. A state's shares are as the DFT code divides it among the atoms, and another division would give other shares.", "zero_of_the_shifts": "The blank only adds HfO₂ to HfO₂, which should shift nothing, yet its vacuum step lies 0.26 ± 0.05 V from that of the stack with no layer, for an unknown cause. So the zero of these shifts is unsure by about that much, and those from the blank were mostly more negative than the measured ones.", "threshold_shift_of_all_cells_V": {"mean": -0.899, "standard_error": 0.077, "cells": 127, "mean_from_the_stack_with_no_layer": -0.644}, "r2SCAN": {"vacuum_step_hafnia_less_silica_eV": -0.717, "slab_gap_eV": 4.102, "highest_filled_state_shares": {"Si": 0.01, "O": 0.93, "Hf": 0.04, "Li": 0.02, "Ta": 0.0}, "lowest_empty_state_shares": {"Si": 0.0, "O": 0.39, "Hf": 0.57, "Li": 0.0, "Ta": 0.03}, "threshold_shift_V": -1.304, "largest_force_left_eV_per_angstrom": 0.299, "dopants": {"Li": {"effective_coordination_number": 3.23, "oxygen_bond_angstrom": 1.954, "share_of_its_oxygens_on_Si": 0.38, "share_of_its_oxygens_on_Hf": 0.71}, "Ta": {"effective_coordination_number": 4.56, "oxygen_bond_angstrom": 1.909, "share_of_its_oxygens_on_Si": 0.1, "share_of_its_oxygens_on_Hf": 0.9}}, "Si_O_Si_bridges": 43, "oxygens_on_one_Si": 11, "O_O_bonds": 0}, "structure_from_the_learned_potentials": {"cell_angstrom": [10.5, 10.5, 28.0], "elements": "Si O O Si O O Si O O O O O O O O O O O Si Si O Si O O O O Si Si O O Si O O Si Si O Si O Si Si O O O O Si Si O O O O O O O Si Si O O O Si Si Si O O Si O O O Si O O O Si O Hf Hf O Hf O O O Hf O O Hf O O O O O O Hf Hf Hf O O O O Hf O Hf Hf O O Hf Hf O O Hf O Hf Hf O Hf O Hf O Hf O O O O O Hf O O Hf O O O Hf O O O O O O O O O O O Hf O Hf O Li O O Ta O Ta O O O Li Li Li Li O Li", "tags": "1101100101110010011011110110010001000101000001111001001000110110100010101112221221122122211212112222111212211222211211112211221211212112212211121111111111111111", "positions_angstrom": [[4.415, 10.052, 11.466], [3.255, 6.466, 9.909], [6.627, 9.704, 5.409], [9.724, 1.852, 12.072], [7.746, 6.633, 12.108], [6.718, 4.893, 7.603], [4.509, 2.993, 8.316], [5.903, 2.922, 9.172], [7.6, 8.615, 7.701], [0.153, 0.525, 12.571], [5.439, 5.328, 11.533], [5.792, 0.398, 11.733], [5.556, 5.339, 5.266], [1.045, 4.351, 5.926], [4.201, 9.781, 9.859], [8.348, 3.036, 8.266], [1.243, 9.675, 5.54], [7.59, 4.795, 10.143], [1.841, 6.143, 10.666], [0.204, 8.68, 6.316], [4.45, 8.614, 12.217], [7.271, 10.289, 11.553], [3.24, 0.424, 12.031], [0.826, 7.132, 9.943], [4.457, 6.346, 7.385], [8.48, 0.825, 11.329], [4.702, 4.758, 12.893], [7.862, 9.688, 6.486], [9.864, 2.401, 6.229], [1.062, 4.715, 10.44], [4.021, 10.445, 8.426], [7.293, 3.114, 5.818], [2.915, 6.08, 5.293], [0.931, 3.143, 9.923], [3.371, 5.82, 8.448], [4.822, 3.277, 6.736], [7.117, 3.914, 8.847], [7.187, 9.662, 10.036], [1.555, 5.878, 6.182], [6.77, 6.011, 10.957], [3.652, 4.265, 8.866], [3.831, 10.454, 5.305], [1.917, 5.953, 7.763], [3.85, 1.557, 8.515], [6.113, 4.17, 6.264], [0.412, 9.462, 12.185], [6.524, 7.131, 9.794], [9.798, 8.314, 12.48], [4.262, 6.021, 13.783], [1.891, 1.73, 6.158], [5.171, 9.845, 7.444], [2.095, 2.277, 10.524], [8.015, 0.734, 6.974], [0.844, 2.901, 6.663], [8.361, 7.867, 13.083], [9.223, 9.119, 5.808], [2.683, 10.059, 7.59], [0.941, 3.118, 8.276], [0.049, 8.422, 9.459], [7.525, 8.302, 9.273], [2.395, 0.167, 6.103], [7.958, 4.214, 15.596], [8.639, 2.485, 13.111], [8.362, 2.306, 6.795], [0.464, 9.565, 10.525], [4.749, 7.971, 5.386], [0.517, 7.113, 5.925], [4.431, 6.442, 5.771], [9.034, 7.865, 9.636], [0.293, 8.938, 7.923], [9.994, 2.508, 10.475], [5.069, 9.499, 5.845], [0.092, 8.841, 16.679], [6.116, 2.122, 18.611], [8.909, 4.241, 17.43], [3.703, 9.191, 20.915], [4.821, 7.443, 21.204], [6.186, 0.44, 22.676], [7.44, 0.684, 18.54], [3.702, 5.697, 20.915], [4.818, 0.442, 21.201], [4.93, 3.97, 19.052], [9.64, 2.367, 17.27], [7.484, 9.186, 22.304], [3.703, 2.194, 20.913], [10.315, 5.775, 16.961], [8.954, 5.689, 20.916], [6.23, 2.186, 20.718], [8.628, 0.436, 22.726], [1.731, 1.186, 17.261], [9.055, 7.523, 16.597], [2.236, 9.19, 22.308], [1.11, 5.617, 18.501], [3.379, 3.944, 22.728], [3.452, 3.77, 12.628], [5.511, 5.484, 16.726], [8.628, 3.934, 22.725], [4.818, 3.945, 21.201], [8.633, 7.438, 22.732], [7.481, 2.185, 22.302], [3.198, 7.668, 13.373], [7.422, 3.804, 18.658], [9.898, 5.371, 13.162], [2.233, 2.192, 22.303], [9.528, 3.869, 14.203], [0.937, 3.942, 22.677], [8.955, 9.186, 20.915], [0.822, 9.214, 18.462], [2.758, 9.075, 18.072], [10.072, 7.438, 21.207], [10.068, 3.937, 21.202], [0.984, 9.181, 20.724], [7.484, 5.687, 22.304], [8.058, 8.823, 17.663], [6.399, 9.442, 18.568], [3.385, 7.444, 22.734], [2.19, 2.646, 15.939], [5.324, 9.016, 16.94], [3.929, 3.622, 15.827], [4.981, 0.476, 19.096], [6.232, 9.184, 20.72], [6.191, 7.438, 22.678], [2.368, 2.09, 12.535], [2.87, 6.322, 17.826], [6.187, 3.941, 22.676], [2.233, 5.693, 22.307], [0.498, 2.904, 12.715], [0.98, 2.186, 20.72], [3.183, 8.088, 15.387], [0.648, 2.214, 18.549], [6.231, 5.688, 20.719], [1.647, 9.006, 13.123], [0.981, 5.686, 20.722], [10.23, 4.098, 19.119], [10.33, 0.359, 19.075], [3.379, 0.444, 22.726], [8.953, 2.185, 20.912], [6.119, 2.392, 16.593], [0.942, 7.437, 22.683], [0.938, 0.442, 22.677], [2.06, 6.395, 12.226], [6.246, 5.588, 18.628], [5.227, 7.415, 18.947], [10.069, 0.436, 21.202], [5.83, 3.935, 13.752], [3.677, 4.534, 17.631], [2.382, 1.39, 14.461], [7.951, 6.157, 17.768], [5.809, 3.946, 15.646], [8.416, 7.573, 14.672], [3.823, 7.914, 17.156], [1.929, 3.761, 17.906], [7.447, 9.179, 12.723], [0.103, 7.431, 19.052], [8.941, 0.462, 17.579], [1.859, 10.081, 14.819], [8.763, 1.408, 9.574], [9.516, 5.531, 11.404], [0.746, 3.736, 15.21], [1.261, 4.888, 13.117]]}, "structure_after_r2SCAN": {"cell_angstrom": [10.5, 10.5, 28.0], "elements": "Si O O Si O O Si O O O O O O O O O O O Si Si O Si O O O O Si Si O O Si O O Si Si O Si O Si Si O O O O Si Si O O O O O O O Si Si O O O Si Si Si O O Si O O O Si O O O Si O Hf Hf O Hf O O O Hf O O Hf O O O O O O Hf Hf Hf O O O O Hf O Hf Hf O O Hf Hf O O Hf O Hf Hf O Hf O Hf O Hf O O O O O Hf O O Hf O O O Hf O O O O O O O O O O O Hf O Hf O Li O O Ta O Ta O O O Li Li Li Li O Li", "tags": "1101100101110010011011110110010001000101000001111001001000110110100010101112221221122122211212112222111212211222211211112211221211212112212211121111111111111111", "positions_angstrom": [[4.348, 10.151, 11.458], [3.197, 6.568, 9.851], [6.627, 9.704, 5.409], [9.668, 1.866, 12.065], [7.727, 6.74, 12.138], [6.718, 4.893, 7.603], [4.509, 2.993, 8.316], [5.906, 2.918, 9.164], [7.6, 8.615, 7.701], [-0.19, 0.382, 12.547], [5.402, 5.535, 11.386], [5.683, 0.56, 11.707], [5.556, 5.339, 5.266], [1.045, 4.351, 5.926], [4.14, 9.814, 9.872], [8.348, 3.036, 8.266], [1.243, 9.675, 5.54], [7.568, 4.837, 10.114], [1.814, 6.174, 10.63], [0.204, 8.68, 6.316], [4.492, 8.706, 12.181], [7.161, 10.493, 11.427], [3.135, 0.434, 12.078], [0.615, 7.01, 9.92], [4.457, 6.346, 7.385], [8.315, 1.074, 11.217], [4.728, 4.938, 12.748], [7.862, 9.688, 6.486], [9.864, 2.401, 6.229], [1.214, 4.686, 10.436], [4.021, 10.445, 8.426], [7.293, 3.114, 5.818], [2.915, 6.08, 5.293], [0.986, 3.143, 9.927], [3.371, 5.82, 8.448], [4.822, 3.277, 6.736], [7.117, 3.914, 8.847], [7.009, 9.865, 9.915], [1.555, 5.878, 6.182], [6.827, 6.093, 10.915], [3.652, 4.265, 8.866], [3.831, 10.454, 5.305], [1.917, 5.953, 7.763], [3.85, 1.557, 8.515], [6.113, 4.17, 6.264], [0.395, 9.442, 12.182], [6.613, 7.242, 9.785], [9.806, 8.216, 12.34], [4.241, 6.156, 13.688], [1.891, 1.73, 6.158], [5.171, 9.845, 7.444], [2.15, 2.262, 10.513], [8.015, 0.734, 6.974], [0.844, 2.901, 6.663], [8.323, 8.064, 13.01], [9.223, 9.119, 5.808], [2.683, 10.059, 7.59], [0.941, 3.118, 8.276], [0.092, 8.464, 9.478], [7.506, 8.484, 9.287], [2.395, 0.167, 6.103], [8.1, 4.744, 15.341], [8.683, 2.584, 13.153], [8.362, 2.306, 6.795], [0.726, 9.495, 10.554], [4.749, 7.971, 5.386], [0.517, 7.113, 5.925], [4.431, 6.442, 5.771], [9.021, 8.259, 9.764], [0.293, 8.938, 7.923], [10.06, 2.52, 10.487], [5.069, 9.499, 5.845], [0.308, 9.611, 16.33], [6.245, 2.805, 18.341], [9.022, 4.984, 17.142], [3.811, 9.913, 20.625], [4.928, 8.165, 20.913], [6.293, 1.162, 22.386], [7.583, 1.384, 18.327], [3.809, 6.419, 20.625], [4.926, 1.164, 20.911], [5.058, 4.649, 18.777], [9.857, 3.138, 16.772], [7.592, 9.908, 22.014], [3.811, 2.916, 20.623], [10.503, 6.412, 16.644], [9.061, 6.411, 20.625], [6.337, 2.908, 20.427], [8.736, 1.158, 22.436], [1.84, 1.637, 17.258], [9.29, 8.218, 16.452], [2.343, 9.912, 22.018], [1.258, 6.301, 18.227], [3.487, 4.666, 22.437], [3.537, 3.898, 12.495], [5.694, 6.048, 16.44], [8.736, 4.656, 22.435], [4.926, 4.667, 20.911], [8.741, 8.16, 22.442], [7.588, 2.907, 22.012], [3.213, 7.838, 13.326], [7.559, 4.496, 18.382], [10.04, 5.381, 13.131], [2.34, 2.914, 22.013], [9.788, 3.884, 14.183], [1.044, 4.664, 22.387], [9.063, 9.908, 20.624], [1.01, 10.059, 18.128], [2.922, 9.655, 17.857], [10.18, 8.159, 20.917], [10.176, 4.659, 20.912], [1.092, 9.903, 20.434], [7.591, 6.409, 22.014], [8.236, 9.564, 17.395], [6.543, 10.155, 18.288], [3.492, 8.166, 22.444], [2.494, 2.988, 15.822], [5.46, 9.697, 16.678], [4.177, 4.004, 15.724], [5.096, 1.179, 18.795], [6.339, 9.906, 20.43], [6.299, 8.16, 22.387], [2.466, 2.22, 12.527], [3.058, 6.892, 17.653], [6.294, 4.663, 22.385], [2.34, 6.415, 22.017], [0.54, 2.709, 12.753], [1.087, 2.908, 20.429], [3.371, 8.429, 15.245], [0.699, 2.913, 18.283], [6.338, 6.41, 20.429], [1.568, 9.072, 13.216], [1.089, 6.408, 20.431], [10.321, 4.8, 18.823], [10.339, 1.084, 18.798], [3.487, 1.166, 22.436], [9.06, 2.907, 20.621], [6.404, 2.907, 16.331], [1.049, 8.159, 22.392], [1.045, 1.164, 22.387], [2.032, 6.579, 12.159], [6.373, 6.24, 18.334], [5.374, 8.092, 18.66], [10.177, 1.158, 20.912], [5.964, 4.215, 13.536], [3.805, 5.118, 17.336], [2.558, 1.579, 14.473], [8.114, 6.861, 17.538], [6.047, 4.458, 15.4], [8.471, 7.982, 14.608], [4.034, 8.505, 16.997], [2.044, 4.339, 17.646], [7.474, 9.356, 12.534], [0.241, 8.176, 18.641], [8.992, 1.077, 17.246], [1.707, 10.303, 14.804], [8.813, 1.572, 9.533], [9.745, 6.374, 11.62], [1.235, 4.088, 14.852], [1.415, 5.246, 13.362]]}, "run_times": ["melt and quench of 2 cells with the learned potential PET-MAD, 64 runs (160 atoms): 2,686 to 5,239 s each on 4 vCPUs (AMD EPYC, Intel Xeon).", "r²SCAN relaxation, 127 runs (160 atoms): 99 to 911 s each on 16 vCPUs (AMD EPYC, Intel Xeon).", "HSE06 single point, 3 runs (160 atoms): 622 to 738 s each on 16 vCPUs (Intel Xeon)."]}